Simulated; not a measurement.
{"formula": "VNiPt4", "space_group": "Cmmm", "property": "relaxed structure and formation energy", "method": {"name": "r²SCAN", "program": "our DFT code", "known_error": "On magnetic metals in our tests, it missed measured formation enthalpies by 0.08 eV per atom and volumes by 2% on average. Its competing phases and elements may have used any of our builds. Put on one zero, their energies agreed within 0.13 meV per atom in nine of ten, but about one magnetic run in fifty ended in another state."}, "notes": ["A learned potential took the relaxation's first steps, and DFT finished it. No distortion of lower symmetry was looked for, except any that an order of spins or orbitals brings, so the crystal may be unstable against one.", "The values with spin–orbit coupling rest on a further run, with no atom moved and the spins started along c. All the others leave it out. In our tests on six compounds, our DFT code and VASP differed by 0.01 eV per atom on average in the coupling's effect on the formation energy.", "The hull is built from a list of measured and predicted phases of these elements, in the same method. Most of those were relaxed by a learned potential and then loosely by DFT, which in a few left the potential's cell as it was.", "In our tests the cohesive energies of 22 transition metals missed by 0.4 eV per atom on average, and a compound carries its elements' errors in proportion.", "The states at the Fermi level are averaged over about 0.1 eV.", "A label such as Pt1 counts that element's sites, in the structure's order.", "The formation energy is relative to bcc V, ferromagnetic fcc Ni and fcc Pt.", "Our list of phases has no other structure of this formula, so none was compared.", "r²SCAN can give a metal moments that are too large, or that the real one lacks, and can choose the wrong order."], "structure": {"cell": {"a": 3.854, "b": 11.361, "c": 3.867}, "sites": [["V", "2a", 0, 0, 0], ["Ni", "2c", 0.5, 0, 0.5], ["Pt", "4i", 0, 0.3481, 0], ["Pt", "4j", 0, 0.1571, 0.5]], "relaxed_in": "r²SCAN", "before_relaxation": {"source": "a guess, made by putting other elements into another crystal's structure, and relaxing or resizing it with learned potentials", "space_group": "Cmmm", "cell": {"a": 3.843, "b": 11.388, "c": 3.866}, "sites": [["V", "2a", 0, 0, 0], ["Ni", "2c", 0.5, 0, 0.5], ["Pt", "4i", 0, 0.3473, 0], ["Pt", "4j", 0, 0.158, 0.5]]}}, "values": {"formation_energy_eV_per_atom": -0.4, "energy_above_hull_meV_per_atom": 0, "cohesive_energy_eV_per_atom": 5.74, "band_gap_eV": 0.0, "states_at_fermi_level_per_eV_per_atom": 0.9, "unenhanced_sommerfeld_coefficient_mJ_per_K2_per_mol_of_atoms": 2.11, "density_g_per_cm3": 17.46, "volume_Å3_per_atom": 14.11, "magnetic_order": "ferromagnetic", "kind_of_order_is_decided_in_this_method": true, "net_moment_μB_per_formula_unit": 0.99, "formation_energy_with_spin_orbit_eV_per_atom": -0.387, "band_gap_with_spin_orbit_eV": 0.0, "states_at_fermi_level_with_spin_orbit_per_eV_per_atom": 0.9, "dimensions_of_bonding": 3, "is_polar": false, "nearest_neighbours_Å": {"Ni–Pt": 2.59, "V–Pt": 2.59}, "neighbours": {"V": "8 Pt (4 at 2.59 and 4 at 2.63 Å) and 4 Ni at 2.73 Å [cuboctahedron]", "Ni": "8 Pt (4 at 2.59 and 4 at 2.63 Å) and 4 V at 2.73 Å [cuboctahedron]", "Pt1": "2 V at 2.59 Å, 2 Ni at 2.59 Å and 8 Pt (4 at 2.73, 2 at 2.91 and 2 at 2.95 Å) [cuboctahedron]", "Pt2": "2 Ni at 2.63 Å, 2 V at 2.63 Å and 8 Pt (4 at 2.73, 2 at 2.86 and 2 at 2.91 Å) [cuboctahedron]"}, "shortest_distances_of_other_pairs_Å": {"V–V": 3.85, "Ni–Ni": 3.85}, "lowest_mixture_of_other_formulas": [{"formula": "VPt3", "space_group": "Pm-3m", "share_of_atoms": 0.667, "formation_energy_eV_per_atom": -0.524, "structure_is_from": "the Materials Project"}, {"formula": "NiPt", "space_group": "P4/mmm", "share_of_atoms": 0.333, "formation_energy_eV_per_atom": -0.132, "structure_is_from": "the Materials Project"}], "energy_above_that_mixture_meV_per_atom": -7}, "notes_on_the_results": {"notes": ["The relaxed crystal is itself among the listed phases, one built by analogy with a form of NiPt₄Ga."]}, "run_times": {"relaxation_and_ground_state": ["The learned potential PET-OMat, first guess at the structure, which DFT may not use (6 atoms): 11 s on 4 vCPUs (AMD EPYC).", "Our DFT code, r²SCAN single point (6 atoms, 120 k-points, spin-polarised): 17 s on 4 vCPUs (AMD EPYC).", "Our DFT code, r²SCAN relaxation, 7 runs (spin-polarised): from 15 s (6 atoms, 480 k-points, 5 steps) to 46 s (12 atoms, 640 k-points, 4 steps) on 16 vCPUs (AMD EPYC), summing to 3.2 min.", "Our DFT code, r²SCAN single point, 6 runs (6 atoms): from 10 s (540 k-points, light settings) to 34 s (972 k-points, spin-polarised) on 4 vCPUs (AMD EPYC), summing to 2.0 min.", "Our DFT code, r²SCAN single point, 9 runs (spin-polarised): from 12 s (12 atoms, 300 k-points, light settings) to 44 s (12 atoms, 640 k-points) on 16 vCPUs (AMD EPYC), summing to 3.0 min.", "Our DFT code, r²SCAN single point with band energies (6 atoms, 1,280 k-points, bands at 375 k-points, spin-polarised): 20 s on 16 vCPUs (AMD EPYC).", "Our DFT code, r²SCAN single point with density of states (6 atoms, 288 k-points, 2,304-point k-mesh for the density of states, spin-polarised): 12 s on 16 vCPUs (AMD EPYC).", "Our DFT code, r²SCAN+SOC single point with density of states (6 atoms, 288 k-points, 2,304-point k-mesh for the density of states): 35 s on 16 vCPUs (AMD EPYC).", "Together these used 2.1 vCPU-hours."]}}